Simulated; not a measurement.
{"property": "hyperfine couplings of a paramagnetic defect, as ESR and ENDOR would see them", "host": "α-Al₂O₃", "formula": "Al2O3", "defect": "Rh on a site of Al", "symbol": "Rh_Al", "charge": -1, "spin_S": "1/2", "method": "Every coupling is calculated by DFT, and not measured, in the plane-wave PAW program VASP 6.6.1 (a patched build), with the tensors as in Szász, Hornos, Marsman and Gali (Phys. Rev. B 88, 075202). Each is under its method's name: the screened hybrid HSE06; DD-PBE0, an unscreened hybrid with a share of 1/ε∞ = 0.322 of exact exchange (with ε∞ from r²SCAN in our DFT code); the meta-GGA r²SCAN; or the GGA PBEsol. With less exact exchange a trapped carrier tends to spread further. The cell has 190 sites, on r²SCAN's lattice from our DFT code, with the Γ point alone, a cutoff of 400 eV and the PAW files Al_GW, O and Rh_sv_GW. The starting structure and the spin came from an earlier search over sites, shapes and spins, in r²SCAN and HSE06 in our DFT code. HSE06 relaxed it at that spin, aiming at forces under 0.05 eV/Å. Each method was then made self-consistent at that one structure and spin, from HSE06's orbitals. The contact term includes VASP's perturbative term for the core's polarisation at O and Rh, which VASP finds with a GGA's potential in every method. It leaves out the frozen core's polarisation at Al. The calculation is scalar-relativistic, with no spin–orbit coupling, and so has no g shift and no orbital term. It has no vibrations either. Nuclear spins, moments and abundances are from EasySpin's table, after Stone (IAEA INDC(NDS)-0658 and 0650).", "lab_check": "For transition-metal guests' own nuclei, the method missed its check against 28 measured couplings: HSE06's median error in a coupling's size was 39%, with 8 within 30%. DD-PBE0's was 39%, r²SCAN's 51% and PBEsol's 48%. Even the 16 d³ and d⁵ ions of V to Fe, which have little orbital moment, were all too small in size in HSE06, by 30 to 57%. The 5 d⁷ and d⁸ ions of Co, Ni and Cu, whose orbital term is left out, were all too large, by 15 to 216%. For nuclei other than transition-metal guests' own, the method passed its check against 73 measured couplings of 45 centres: HSE06's median error in a coupling's size was 7%, with 65 within 30%. DD-PBE0's was 7%, r²SCAN's 10% and PBEsol's 19%. HSE06's median error in 16 measured quadrupole couplings' sizes was 8%, and 58 of 71 centres had the point group of their source's model. Signs weren't checked, and many of the measured values were read from abstracts or from others' tables. Another 8 measured centres have no finished calculation.", "known_error": "In tests in HSE06 on a few centres, the largest coupling of the atom with the most spin changed by up to 7% in a cell twice as large (5 centres, in SiC, AlN, Si₃N₄ and HfO₂), by up to 3% with a higher cutoff and finer grids (9 centres), and by under 1% when relaxed further (10). In the first two of those tests, weaker couplings changed by up to 11% and 6%. All of those were at the Γ point. For five more centres in smaller cells of InGaZnO₄, In₂O₃ and ZnO, three of them at a mean-value point, the higher cutoff and finer grids changed none by over 4%. In narrower gaps the spin reaches further, and the errors are larger: for Se⁺ in Si, in PBEsol, 512 sites on a mesh changed the nearest Si's coupling by about 20%, and a weaker one by over a factor of two. Each PAW file was tested on a few small radicals or free ions, against all-electron X2C in PySCF in the same functional, with the coupling's operator by our own code. Each isotope below has VASP's error in a for the worst test with s-like spin, and for the worst with pure p or d spin, whose a comes from polarisation alone, where there was such a test. Those errors are percentages of the all-electron HSE06 value, and a positive one lies on the side away from zero. With p or d spin, much of r²SCAN's and PBEsol's difference from HSE06 in a is this error in the core's treatment, so b and the atoms' spins compare the functionals more fairly. The field gradients weren't tested in that way. Quadrupole couplings of B, Zn, Ga, Ge and In may be somewhat off. Searching 47 defects again, with three times the random moves, found a state that was over 0.1 eV lower at 5 of their 154 stable charges (3%), all in oxides.", "definitions": "Couplings are for H = S·A·I, with the state's whole spin S, and include the sign of the isotope's magnetic moment. The isotropic part a is the contact term. The axial part b is half of the dipolar principal value of largest size, so an axial tensor has a + 2b along its axis and a − b across it. At g = 2, 28.0 MHz splits a line by 1 mT. Vzz is the electric field gradient's principal value of largest size, and η is |Vxx − Vyy|/|Vzz|. In the methods other than HSE06, b and Vzz are from the principal values whose axes lie nearest to HSE06's. An atom's spin is the net spin, in electrons, of all the space that is nearer to it than to any other atom, so a vacancy's is shared among its neighbours. The parts by angular momentum are those within its PAW sphere, which misses much of a diffuse orbital and can take in some of a neighbour's. Places are in Å from the defect's middle. They and the axes are in the Cartesian frame of the primitive cell below. A small v is a vacancy.", "notes": ["Spin lies in the d shell of Rh. Except in high-spin d⁵ and octahedral d³, the missing orbital term can change its couplings by up to a factor of three, or even their sign.", "The quadrupole coupling of Al may be somewhat too small, through its PAW file."], "structure_in_HSE06": {"in_words": "One Rh lies on a 6-fold site of Al, with 6 O at 2.03 to 2.21 Å and 1 Al at 2.61 Å.", "atoms_as_element_x_y_z_spin": ["Rh 0.00 0.00 0.00 0.77", "O 1.80 -0.13 0.93 0.01", "O -0.80 1.63 0.93 0.01", "O 0.79 -1.31 -1.38 0.01", "O -1.55 -0.02 -1.37 0.01", "O -1.09 -1.60 0.95 0.08", "O 0.75 1.43 -1.52 0.10"]}, "spin_on_all_atoms_by_element": {"HSE06": {"Al": 0.0, "O": 0.23, "Rh": 0.77}, "DD-PBE0": {"Al": 0.0, "O": 0.22, "Rh": 0.78}, "r²SCAN": {"Al": 0.0, "O": 0.23, "Rh": 0.77}, "PBEsol": {"Al": 0.01, "O": 0.28, "Rh": 0.72}}, "isotopes": {"¹⁰³Rh": {"I": "1/2", "γ/2π_MHz/T": -1.348, "natural_abundance_percent": 100.0, "tests_on_radicals": {"with pure d spin": {"all_electron_a_in_HSE06_MHz": 95.3, "VASP's_error_percent": {"HSE06": 2, "r²SCAN": 7, "PBEsol": 1}}}}, "¹⁷O": {"I": "5/2", "γ/2π_MHz/T": -5.774, "Q_barn": -0.0256, "natural_abundance_percent": 0.038, "tests_on_radicals": {"with s-like spin": {"all_electron_a_in_HSE06_MHz": -275, "VASP's_error_percent": {"HSE06": 3, "r²SCAN": 15, "PBEsol": 6}}, "with pure p spin": {"all_electron_a_in_HSE06_MHz": -58.8, "VASP's_error_percent": {"HSE06": 5, "r²SCAN": 69, "PBEsol": 19}}, "VASP's_error_in_b_in_HSE06_percent": 2}}, "²⁷Al": {"I": "5/2", "γ/2π_MHz/T": 11.103, "Q_barn": 0.1466, "natural_abundance_percent": 100.0, "tests_on_radicals": {"with s-like spin": {"all_electron_a_in_HSE06_MHz": 640, "VASP's_error_percent": {"HSE06": -1, "r²SCAN": -5, "PBEsol": 0}}, "with pure p spin": {"all_electron_a_in_HSE06_MHz": -118, "VASP's_error_percent": {"HSE06": 4, "r²SCAN": 11, "PBEsol": -4}}, "VASP's_error_in_b_in_HSE06_percent": 0}}}, "about_the_shells": "No symmetry was imposed on the runs. The approximate point group has those of the crystal's operations that keep the nearby atoms within 0.07 Å (0.2 Å in a flexible network, if its bonds match), and the main spins and their couplings within 15%, in HSE06 or on a mesh if one was run. Spins and tensors are averaged over it, since the supercell and its k-point often have less symmetry than the defect. Where they split like nuclei by more than that, the group found is too low. A shell is the nuclei of one element that lie about as far from the defect's middle and whose principal values match within about 5% of the largest, by symmetry or by chance. Its values are their mean, and its place, neighbours and axis are those of one of them. Only the defect's own atoms, those with the most spin and the most strongly coupled are given, and none that lies nearly as close to the defect's image in the next cell. The values are for one frozen structure, whose spin can be gathered on fewer atoms than ESR finds. A real centre that hops or tunnels between like distortions shows their average, and one on another of the host's sites may differ.", "approximate_point_group": "C1", "shells": [{"nucleus": "¹⁰³Rh", "count": 1, "role": "the defect's own and the one with the most spin in HSE06", "place_Å": "0.00 0.00 0.00", "neighbours": "6 O at 2.03 to 2.21 Å", "spin_on_each_atom": {"HSE06": 0.771, "DD-PBE0": 0.782, "r²SCAN": 0.767, "PBEsol": 0.717}, "spin_in_its_sphere_in_HSE06": {"s": 0.003, "p": -0.001, "d": 0.768}, "isotropic_a_MHz": {"HSE06": 50.9, "DD-PBE0": 57.9, "r²SCAN": 65.1, "PBEsol": 28.0}, "core's_part_of_a_in_HSE06_MHz": 16.1, "axial_b_MHz": {"HSE06": -27.2, "DD-PBE0": -27.3, "r²SCAN": -25.7, "PBEsol": -26.2}, "principal_values_in_HSE06_MHz": [79.5, 76.6, -3.45], "axis_of_b_in_HSE06": "0.44 0.69 -0.57"}, {"nucleus": "¹⁷O", "count": 1, "place_Å": "0.75 1.43 -1.52", "from_the_nearest_atom_with_the_most_spin_Å": 2.21, "neighbours": "3 Al at 1.78 to 1.93 Å and 1 Rh at 2.21 Å", "spin_on_each_atom": {"HSE06": 0.096, "DD-PBE0": 0.092, "r²SCAN": 0.1, "PBEsol": 0.11}, "spin_in_its_sphere_in_HSE06": {"s": 0.009, "p": 0.074}, "isotropic_a_MHz": {"HSE06": -79.9, "DD-PBE0": -80.2, "r²SCAN": -85.7, "PBEsol": -81.0}, "core's_part_of_a_in_HSE06_MHz": 12.2, "axial_b_MHz": {"HSE06": -16.1, "DD-PBE0": -15.8, "r²SCAN": -16.8, "PBEsol": -17.5}, "principal_values_in_HSE06_MHz": [-112, -63.8, -63.7], "axis_of_b_in_HSE06": "-0.21 -0.61 0.76", "quadrupole_coupling_eQVzz/h_MHz": {"HSE06": 2.37, "DD-PBE0": 2.42, "r²SCAN": 2.21, "PBEsol": 2.07}, "η_in_HSE06": 0.63}, {"nucleus": "¹⁷O", "count": 1, "place_Å": "-1.09 -1.60 0.95", "from_the_nearest_atom_with_the_most_spin_Å": 2.16, "neighbours": "3 Al at 1.77 to 1.89 Å and 1 Rh at 2.16 Å", "spin_on_each_atom": {"HSE06": 0.082, "DD-PBE0": 0.079, "r²SCAN": 0.087, "PBEsol": 0.095}, "spin_in_its_sphere_in_HSE06": {"s": 0.009, "p": 0.063}, "isotropic_a_MHz": {"HSE06": -76.7, "DD-PBE0": -77.3, "r²SCAN": -81.2, "PBEsol": -75.1}, "core's_part_of_a_in_HSE06_MHz": 10.2, "axial_b_MHz": {"HSE06": -14.0, "DD-PBE0": -13.6, "r²SCAN": -14.7, "PBEsol": -15.2}, "principal_values_in_HSE06_MHz": [-105, -62.8, -62.6], "axis_of_b_in_HSE06": "0.56 0.78 -0.28", "quadrupole_coupling_eQVzz/h_MHz": {"HSE06": 2.17, "DD-PBE0": 2.19, "r²SCAN": 2.07, "PBEsol": 2.01}, "η_in_HSE06": 0.57}, {"nucleus": "¹⁷O", "count": 1, "place_Å": "-1.55 -0.02 -1.37", "from_the_nearest_atom_with_the_most_spin_Å": 2.07, "neighbours": "3 Al at 1.82 to 1.99 Å and 1 Rh at 2.07 Å", "spin_on_each_atom": {"HSE06": 0.01, "DD-PBE0": 0.009, "r²SCAN": 0.008, "PBEsol": 0.013}, "spin_in_its_sphere_in_HSE06": {"s": 0.002, "p": 0.007}, "isotropic_a_MHz": {"HSE06": -14.5, "DD-PBE0": -14.3, "r²SCAN": -14.9, "PBEsol": -15.4}, "core's_part_of_a_in_HSE06_MHz": 1.1, "axial_b_MHz": {"HSE06": -2.54, "DD-PBE0": -2.48, "r²SCAN": -2.18, "PBEsol": -2.82}, "principal_values_in_HSE06_MHz": [-19.6, -12.0, -12.0], "axis_of_b_in_HSE06": "0.68 0.01 0.74", "quadrupole_coupling_eQVzz/h_MHz": {"HSE06": 2.75, "DD-PBE0": 2.73, "r²SCAN": 2.64, "PBEsol": 2.69}, "η_in_HSE06": 0.64}, {"nucleus": "¹⁷O", "count": 1, "place_Å": "0.79 -1.31 -1.38", "from_the_nearest_atom_with_the_most_spin_Å": 2.07, "neighbours": "3 Al at 1.82 to 1.98 Å and 1 Rh at 2.07 Å", "spin_on_each_atom": {"HSE06": 0.011, "DD-PBE0": 0.01, "r²SCAN": 0.009, "PBEsol": 0.014}, "spin_in_its_sphere_in_HSE06": {"s": 0.001, "p": 0.007}, "isotropic_a_MHz": {"HSE06": -13.5, "DD-PBE0": -13.3, "r²SCAN": -14.3, "PBEsol": -14.3}, "core's_part_of_a_in_HSE06_MHz": 1.21, "axial_b_MHz": {"HSE06": -2.62, "DD-PBE0": -2.56, "r²SCAN": -2.27, "PBEsol": -2.89}, "principal_values_in_HSE06_MHz": [-18.7, -11.0, -10.8], "axis_of_b_in_HSE06": "-0.46 0.47 0.75", "quadrupole_coupling_eQVzz/h_MHz": {"HSE06": 2.62, "DD-PBE0": 2.6, "r²SCAN": 2.51, "PBEsol": 2.58}, "η_in_HSE06": 0.7}, {"nucleus": "¹⁷O", "count": 2, "place_Å": "-0.80 1.63 0.93", "from_the_nearest_atom_with_the_most_spin_Å": 2.03, "neighbours": "3 Al at 1.81 to 1.94 Å and 1 Rh at 2.03 Å", "spin_on_each_atom": {"HSE06": 0.008, "DD-PBE0": 0.008, "r²SCAN": 0.006, "PBEsol": 0.011}, "spin_in_its_sphere_in_HSE06": {"s": 0.001, "p": 0.004}, "isotropic_a_MHz": {"HSE06": -10.1, "DD-PBE0": -9.96, "r²SCAN": -10.2, "PBEsol": -10.1}, "core's_part_of_a_in_HSE06_MHz": 0.77, "axial_b_MHz": {"HSE06": -2.14, "DD-PBE0": -2.09, "r²SCAN": -1.81, "PBEsol": -2.41}, "principal_values_in_HSE06_MHz": [-14.4, -8.06, -7.81], "axis_of_b_in_HSE06": "-0.25 0.94 0.23", "quadrupole_coupling_eQVzz/h_MHz": {"HSE06": 2.74, "DD-PBE0": 2.71, "r²SCAN": 2.68, "PBEsol": 2.73}, "η_in_HSE06": 0.82}, {"nucleus": "¹⁷O", "count": 1, "place_Å": "-3.21 -2.69 0.87", "from_the_nearest_atom_with_the_most_spin_Å": 4.27, "neighbours": "4 Al at 1.81 to 2.01 Å", "spin_on_each_atom": {"HSE06": 0.004, "DD-PBE0": 0.003, "r²SCAN": 0.004, "PBEsol": 0.005}, "spin_in_its_sphere_in_HSE06": {"p": 0.002}, "isotropic_a_MHz": {"HSE06": -4.18, "DD-PBE0": -3.85, "r²SCAN": -5.07, "PBEsol": -6.01}, "core's_part_of_a_in_HSE06_MHz": 0.35, "axial_b_MHz": {"HSE06": -0.63, "DD-PBE0": -0.59, "r²SCAN": -0.71, "PBEsol": -0.82}, "principal_values_in_HSE06_MHz": [-5.43, -3.6, -3.5], "axis_of_b_in_HSE06": "0.91 0.38 0.19", "quadrupole_coupling_eQVzz/h_MHz": {"HSE06": 2.19, "DD-PBE0": 2.19, "r²SCAN": 2.07, "PBEsol": 2.04}, "η_in_HSE06": 0.99}, {"nucleus": "²⁷Al", "count": 1, "place_Å": "0.00 2.72 -0.47", "from_the_nearest_atom_with_the_most_spin_Å": 2.76, "neighbours": "6 O at 1.82 to 2.03 Å", "spin_on_each_atom": {"HSE06": -0.002, "DD-PBE0": -0.002, "r²SCAN": -0.001, "PBEsol": -0.001}, "spin_in_its_sphere_in_HSE06": {"s": -0.001, "p": -0.001}, "isotropic_a_MHz": {"HSE06": -4.55, "DD-PBE0": -4.65, "r²SCAN": -4.7, "PBEsol": -4.15}, "axial_b_MHz": {"HSE06": 0.73, "DD-PBE0": 0.73, "r²SCAN": 0.75, "PBEsol": 0.75}, "principal_values_in_HSE06_MHz": [-5.4, -5.16, -3.09], "axis_of_b_in_HSE06": "-0.05 1.00 -0.08", "quadrupole_coupling_eQVzz/h_MHz": {"HSE06": -1.91, "DD-PBE0": -1.93, "r²SCAN": -1.82, "PBEsol": -1.83}, "η_in_HSE06": 0.47}], "agreement_between_methods": {"about": "Each is against HSE06. The overlap is 1 − Σ|s − s′|/Σ(|s| + |s′|) over all atoms, and is 1 where their spins are the same. The counts and the mean are over the shells above that have a principal value of 5 MHz or more in HSE06, and the mean is of the changes' sizes, in the principal value whose axis lies nearest to that of HSE06's largest.", "DD-PBE0": {"overlap_of_the_atoms'_spins": 0.99, "shells_with_the_same_sign_of_a": "8 of 8", "same_strongest_shell": true, "mean_change_in_the_largest_principal_value_percent": 3}, "r²SCAN": {"overlap_of_the_atoms'_spins": 0.99, "shells_with_the_same_sign_of_a": "8 of 8", "same_strongest_shell": true, "mean_change_in_the_largest_principal_value_percent": 7}, "PBEsol": {"overlap_of_the_atoms'_spins": 0.95, "shells_with_the_same_sign_of_a": "8 of 8", "same_strongest_shell": true, "mean_change_in_the_largest_principal_value_percent": 12}}, "host_crystal": {"space_group": "R-3c", "primitive_cell_Å": ["-4.7596 0.0000 0.0000", "2.3798 -4.1219 0.0000", "-2.3798 1.3740 4.3321"], "supercell_matrix": [[-2, -3, -1], [0, 2, -1], [3, 0, -1]], "nearest_image_Å": 12.7}, "run_times": ["a rough start in PBEsol or PBEsol+U, an HSE06 relaxation, and the couplings in HSE06 and then in the three other methods, in VASP (190 atoms): 6,531 s on 16 vCPUs (Intel Xeon)."]}